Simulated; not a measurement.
{"formula": "MgCdSi2P4", "space_group": "I-4", "property": "point defect", "of": {"defect": "Si vacancy", "site": ["Si", "2d", 0, 0.5, 0.75]}, "method": {"name": "r²SCAN supercell at one k-point, searched from several starting structures in PBEsol, corrected for its size, and set against HSE06's band edges", "program": "VASP 6.6.1, with our DFT code for the band edges and the permittivity, and pydefect 0.10.1 for the correction", "known_error": "This sort of defect wasn't checked systematically, but donors' levels deeper than 0.1 eV were 0.4 eV from measured ones on average, and anion vacancies' 0.6 eV; formation energies were 0.5 eV off for Schottky and Frenkel pairs, nearly all in halides, and a like calculation of neutral oxygen vacancies was 0.8 eV off."}, "notes": ["The remaining notes are on the crystal's structure and ground state.", "The gap in r²SCAN is typically 20 to 30% too narrow, by our tests."], "caution": "Some of these results are doubtful; see the notes after them.", "values": {"host_band_gap_eV": 2.11, "stable_charges": [2, 1, 0, -3], "further_charges_may_be_stable": true, "transition_levels": [{"charges": "+2/+1", "above_valence_band_eV": 0.85, "below_conduction_band_eV": 1.27}, {"charges": "+1/0", "above_valence_band_eV": 0.93, "below_conduction_band_eV": 1.19}, {"charges": "0/-3", "above_valence_band_eV": 2.02, "below_conduction_band_eV": 0.1}], "formation_energy_with_fermi_level_at_valence_band_top_eV": {"+2": 0.69, "+1": 1.53, "0": 2.46, "-1": 4.48, "-2": 6.7, "-3": 8.51, "-4": 10.73}, "formation_energy_with_fermi_level_in_mid_gap_eV": 2.46, "growth_for_these_energies": {"favours_the_defect": "most", "chemical_potentials_from_elements_at_0_K_eV": {"Si": -0.5}, "in_equilibrium_with": ["solid CdSiP₂ from the Materials Project", "solid Mg₃P₂ from the Materials Project", "solid MgP₄ from the Materials Project"]}, "opposite_growth": {"chemical_potentials_from_elements_at_0_K_eV": {"Si": 0.0}, "in_equilibrium_with": ["elemental Si"], "adds_to_formation_energy_eV": 0.5}, "unpaired_electrons": {"+2": 0, "+1": 1, "0": 0, "-3": 1}, "capture_of_a_carrier": {"charge_before": 1, "captures": "electron", "zero_phonon_line_eV": 1.19, "relaxation_energy_eV": 0.58, "mean_phonon_energy_meV": 26, "huang_rhys_factor": 22.7, "classical_barrier_to_nonradiative_capture_eV": 0.16, "emission_peak_if_radiative_eV": 0.6, "emission_width_at_300_K_eV": 0.43}}, "structure": {"cell": {"a": 5.702, "c": 10.355}, "sites": [["Mg", "2a", 0, 0, 0], ["Cd", "2c", 0, 0.5, 0.25], ["Si", "2b", 0, 0, 0.5], ["Si", "2d", 0, 0.5, 0.75], ["P", "8g", 0.2056, 0.253, 0.6231]], "relaxed_in": "r²SCAN", "starting_structure": "a calculated one from the Open Quantum Materials Database"}, "ground_state": {"method": "r²SCAN", "program": "our DFT code", "energy_above_hull_meV_per_atom": 0, "magnetic_order": "none"}, "notes_on_the_results": {"notes": ["Charges from +2 to −4 were calculated, in a supercell of 48 atoms whose images lie 10.4 Å apart. There, at one mean-value k-point, away from Γ, VASP relaxed 43 defect structures with PBEsol, and then, with r²SCAN, the best at each charge that the defect held. A relaxation stops, often at its first step in the second functional, once it is predicted to gain under 4 meV more in the first or 8 meV in the second, and that gain is counted. One that runs out of steps may have up to 50 meV left. The size correction (after Kumagai and Oba) uses a static permittivity of 10.9 to 11.1 by axis. Of two sites it is on the one that is lowest at a charge of −4, by 0.02 eV in PBEsol. Its other charges were started only there, and on another site its levels may differ.", "Aligned by the mean electrostatic potential, HSE06's valence-band top lies 0.30 eV below r²SCAN's, and its conduction-band bottom 0.08 eV above r²SCAN's, whose gap is 1.73 eV with the supercell's settings. Unless it is said below, a deep level stays put while those edges move, so its depth changes by that edge's shift.", "The level (0/−3) takes more than one electron at once (negative U), and there the charge −1 lies 0.00 eV higher and −2 lies 0.20 eV higher.", "At a charge of −3, with one unpaired electron and 65% of the atoms' spin on two P, its 4 nearest P (at first 2.25 Å away) move about 0.15 Å inwards. At a charge of 0, one P atom nearby moves 2.3 Å, into the empty site, and then has 3 P at 2.23 Å. At a charge of +1, with one unpaired electron and 44% of the atoms' spin on one Si, one P atom nearby moves 2.2 Å, into the empty site, and then has 3 P at 2.23 Å. At a charge of +2, one P atom nearby moves 2.2 Å, into the empty site, and then has 3 P at 2.23 Å.", "At a charge of +1 the defect can capture an electron from the conduction-band bottom, which frees 1.19 eV. The atoms then move, by 4.2 amu^½ Å in mass-weighted distance, and give 0.58 eV to phonons, so the emission peaks at 0.60 eV. Of that relaxation, 0.04 eV is the correction for the cell's size, mostly for the ions' polarisation beyond it. The motion and its forces are only those within the cell. By the forces that set off that motion, the phonons' mean energy is 26 meV, and so the Huang–Rhys factor is 23. That makes the band 0.29 eV wide at half its height in the cold, and 0.43 eV at 300 K. The two states' parabolas cross 0.16 eV up, which is the classical barrier to capture without light. Any error in HSE06's gap passes into these energies. Stiff modes rule the phonons' mean energy, so the Huang–Rhys factor is a lower bound. In our tests in GaN, this method's emission peaks were 0.15 to 0.9 eV too low.", "At a charge of −2 or above, the vacancy's holes can bond the anions around it in many ways. So further starting structures brought those anions together, or moved one towards the empty site. The most promising new structures, if any, were also relaxed in r²SCAN, and count where it finds them clearly lower. A still lower one isn't ruled out. That near the conduction-band bottom, and at so high a charge, (0/−3) may not lie in the gap at all, given the error of the correction for the cell's size.", "The closed shell at a charge of −4 didn't come out stable, but may be, since in r²SCAN the size correction and the valence-band top's move to HSE06's come to over two thirds of its level's height.", "The size correction reaches 3.4 eV, so the energy at a charge of −3 and −4 is less sure. The charge +1 is stable by only 0.04 eV, which is within this method's error, so it may not be stable at all. At a charge of 0, +1 and +2 it has in effect become P on Si's site beside a vacancy of P. No barrier to that change was calculated, so a plain vacancy may persist, with other levels. Only the nearest neighbours are listed, so longer bonds may be left out."]}, "run_times": {"this_property": ["Our DFT code, r²SCAN single point (8 atoms, 4×4×4 k-mesh): 4 s on 4 vCPUs (AMD EPYC 9R05).", "Our DFT code, HSE06 single point with band energies (8 atoms, 4×4×4 k-mesh, bands at 2 k-points): 31 s on 16 vCPUs (AMD EPYC).", "Our DFT code, r²SCAN single point with band energies (8 atoms, 5×5×5 k-mesh, bands at 4 k-points): 8 s on 4 vCPUs (Intel Xeon 6975P-C).", "Our DFT code, r²SCAN DFPT Γ-point phonons, permittivity and Born charges with their ground state (8 atoms, 5×5×5 k-mesh, further k-points of its own for the field's response): 2.2 min on 4 vCPUs (Intel Xeon Platinum 8488C).", "pydefect, finite-size charge corrections, 42 runs: 2 to 3 s each on 4 vCPUs, summing to 89 s.", "Its runs, timed or not, include those on the perfect crystal, and any on an element, but not those behind its hull of competing phases."]}}